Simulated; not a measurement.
{"formula": "BaCaPt8B2", "space_group": "P6/mmm", "property": "plasma frequency and Fermi velocity", "method": {"name": "r²SCAN", "program": "The DFT code and BoltzTraP2 26.3.1", "known_error": "In our tests on 28 metals, its plasma frequencies missed the measured ones by 13% in the median and were mostly too high, most of all in the magnets Fe and FeSn, at 1.7 and 2.6 times the measured."}, "notes": ["BoltzTraP2 interpolated the bands from 231 irreducible k-points. The sums over the Fermi surface are at 300 K, without spin–orbit coupling. The plasma frequency is Drude's, unscreened. All electrons are taken to have one mean free path λ, which isn't calculated. Correlations that make electrons heavier are left out."], "structure": {"cell": {"a": 5.557, "c": 7.507}, "sites": [["Ba", "1a", 0, 0, 0], ["Ca", "1b", 0, 0, 0.5], ["Pt", "2c", "1/3", "2/3", 0], ["Pt", "6i", 0.5, 0, 0.3047], ["B", "2d", "1/3", "2/3", 0.5]], "relaxed_in": "r²SCAN", "starting_structure": "a calculated one from the Open Quantum Materials Database"}, "values": {"plasma_frequency_eV": 3.79, "rms_fermi_velocity_1e5_m_per_s": 4.64, "resistivity_times_mean_free_path_1e-16_ohm_m2": 16.9, "lowest_plasma_frequency_eV": 2.96, "highest_plasma_frequency_eV": 5.06, "resistivity_times_mean_free_path_along_best_axis_1e-16_ohm_m2": 10.3, "resistivity_times_mean_free_path_along_worst_axis_1e-16_ohm_m2": 25.0}, "ground_state": {"method": "r²SCAN", "program": "dft", "energy_above_hull_meV_per_atom": 0, "magnetic_order": "none"}, "notes_on_the_results": {"notes": ["The plasma frequency is 2.96 eV in the ab plane and 5.06 along c, with a root mean square of 3.79. On their own k-mesh, these sums have 0.43 states per eV and atom at the Fermi level.", "The resistivity times λ is 25.0 × 10⁻¹⁶ Ω m² in the ab plane and 10.3 along c, with a harmonic mean of 16.9."]}, "run_times": {"this_property": ["r²SCAN single point with band energies (12 atoms, 294 k-points, bands at 48 k-points): 25 s on 4 vCPUs (AMD EPYC).", "r²SCAN single point with band energies, 4 runs (12 atoms, 294 k-points): from 11 s (bands at 95 k-points) to 28 s (bands at 320 k-points) on 16 vCPUs (AMD EPYC), summing to 73 s.", "BoltzTraP2, band interpolation and Boltzmann transport, 3 runs (12 atoms, 7 bands): from 5 s (48 irreducible k-points) to 6 s (231 irreducible k-points) on 4 vCPUs (Intel Xeon), summing to 17 s.", "Together these used 22 vCPU-minutes."]}}